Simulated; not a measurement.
{"formula": "NbIrGe", "space_group": "Pnma", "property": "Bader charges", "method": {"name": "r²SCAN, with Bader's analysis of the density", "program": "our DFT code", "known_error": "In our tests on over 100 crystals, our DFT code's and VASP's mean charges of an element differed by 0.01 e in the median, and by about 0.3 e at most, in perchlorates, where our DFT code's match a calculation with all the electrons."}, "notes": ["A Bader charge is not an oxidation state: in a salt it's usually smaller, and in an alloy it also counts how the atoms share the space.", "Our own script averages the atoms' charges, and gives any maximum of the density on a bond between two like atoms of a non-metal or metalloid to those atoms.", "Electrons between the atoms, as in an electride, count as an atom's unless the density has a maximum there.", "The values leave out spin–orbit coupling.", "The remaining notes are on the crystal's structure and ground state.", "A real form can lie above another if it is made at high pressure or temperature. DFT can also misrank two forms, as r²SCAN puts rutile above anatase, and hcp Co above bcc."], "values": {"mean_charges_e": {"Nb": 1.29, "Ir": -1.15, "Ge": -0.15}, "mean_basin_volumes_Å3": {"Nb": 13.9, "Ir": 19.1, "Ge": 13.7}}, "structure": {"cell": {"a": 6.491, "b": 3.887, "c": 7.41}, "sites": [["Nb", "4c", 0.0255, 0.25, 0.1776], ["Ir", "4c", 0.1434, 0.25, 0.5623], ["Ge", "4c", 0.2608, 0.25, 0.8767]], "relaxed_in": "r²SCAN", "starting_structure": "a measured one from the Crystallography Open Database"}, "ground_state": {"method": "r²SCAN", "program": "our DFT code", "energy_above_hull_meV_per_atom": 138, "magnetic_order": "none"}, "notes_on_the_results": {"notes": ["The remaining notes are on the crystal's structure and ground state.", "The crystal lies 138 meV per atom above another structure of this formula, one from Alexandria in space group F-43m."]}, "run_times": {"this_property": ["Our DFT code, r²SCAN single point with Bader charges (12 atoms, 480 k-points): 39 s on 4 vCPUs (AMD EPYC)."]}}